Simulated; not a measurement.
{"formula": "ScPtZn", "space_group": "Cmcm", "property": "dilute substitutional solute", "of": {"solute": "Al"}, "method": {"name": "r²SCAN supercell, relaxed in a fixed cell and corrected for its strain", "program": "dft", "known_error": "In pure non-magnetic metals, plain r²SCAN missed 22 measured heats of solution by 0.13 eV on average and up to 0.5, 32 changes of volume by 0.6 Å³ and up to 3.8, with transition metals' the worst, and 18 bindings with a vacancy by 0.07 eV and up to 0.2, and all three heats at saturation were 0.3 to 0.7 eV too high; no compound was checked."}, "notes": ["One atom of Al took the place of one of Zn or Sc or Pt in a supercell of 48 atoms that repeats every 10.0 Å, and the atoms were relaxed in the fixed cell. Each of three unlike sites was calculated.", "The values leave out spin–orbit coupling."], "caution": "The crystal's structure or ground state is in some doubt; see the notes after the results.", "structure": {"cell": {"a": 4.232, "b": 9.251, "c": 5.241}, "sites": [["Sc", "4c", 0, 0.29, 0.25], ["Pt", "4c", 0, 0.599, 0.25], ["Zn", "4a", 0, 0, 0]], "relaxed_in": "r²SCAN", "starting_structure": "a calculated one from the Materials Project"}, "values": {"replaces": "Zn", "heat_of_solution_from_its_element_eV": -0.85, "chemical_potential_of_the_replaced_atom_for_that_heat_from_its_element_eV": -0.41, "heat_of_solution_at_saturation_eV": 0.2, "change_of_volume_Å3_per_solute_atom": 0.9}, "ground_state": {"method": "r²SCAN", "program": "dft", "energy_above_hull_meV_per_atom": 0, "magnetic_order": "none"}, "notes_on_the_results": {"notes": ["Its heat of solution on Zn is −0.85 eV, counted from fcc Al (space group Fm-3m), so dissolving it gives off heat. That is for the growth of the host that favours the solute most, with a chemical potential, counted from the element at 0 K, of −0.41 eV for Zn, in equilibrium with solid ScPt from OQMD. The heat would be −0.65 eV on Sc and −0.01 eV on Pt, in the growth that favours each. So those differences needn't be site preferences. The Al prefers the site of Zn to that of Sc by 0.40 eV where the host is grown poorest in Zn, the site of Sc to that of Zn by under 0.01 eV where it is poorest in Sc, and the site of Zn to that of Pt by 0.79 eV where it is poorest in Pt. At saturation the heat on Zn is 0.20 eV, with chemical potentials, counted from the elements at 0 K, of −1.06 eV for Al and −0.41 eV for Zn, in equilibrium with solid ScPtAl (structure by analogy). That heat depends on how stable solid ScPtAl really is, for which only a predicted structure was used. The higher the heat at saturation, the less dissolves.", "With the Al on Zn, relaxing moves the nearest atoms: 2 Zn by 0.02 Å outwards; 4 Pt by 0.04 Å inwards; 2 Sc by 0.02 Å outwards. The Al stays on the site, and as nearest neighbours has 4 Pt at 2.62 Å, 2 Zn at 2.64 Å and 2 Sc at 3.01 Å. By the cell's stress and the host's bulk modulus, each atom of Al would swell the crystal by 0.9 Å³, or 5% of a mean atom's volume. This state has no moments, and no run started with one on the solute.", "On Sc the Al would change the volume by −5.9 Å³, and has 5 Pt at 2.70 to 2.79 Å and 6 Zn at 2.95 to 3.19 Å. On Pt it would change the volume by +3.9 Å³, and has 4 Zn at 2.63 Å, 5 Sc at 2.86 to 2.96 Å and 2 Pt at 2.98 Å.", "No site between the atoms was calculated. Each cell was relaxed again after the Al had been pushed 0.3 Å off its place, so that no symmetry could hold it. That gained no more than 0.02 eV. A lower form may still have been missed. Zero-point motion and the entropy of vibrations are left out.", "The remaining notes are on the crystal's structure and ground state.", "Learned potentials relaxed some other structures of this formula and put them higher, and DFT didn't calculate them, so one may still be lower."]}, "run_times": {"this_property": ["Choice of a supercell: 3 s on 16 vCPUs (AMD EPYC).", "r²SCAN single point, 9 runs: from 33 s (6 atoms, 1,728 k-points) to 97 s (48 atoms, 6×6×6 k-mesh) on 16 vCPUs (AMD EPYC), summing to 8.8 min.", "r²SCAN relaxation in a fixed cell, 9 runs (48 atoms, 3×3×3 k-mesh): from 26 s (3 steps) to 83 s (5 steps) on 16 vCPUs (AMD EPYC), summing to 7.5 min.", "Together these used 4.4 vCPU-hours.", "Its runs, timed or not, include those on the perfect crystal, but not any shared ones behind its elements' energies and its competing phases."]}}